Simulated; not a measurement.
{"formula": "CsTlSiS3", "space_group": "P-1", "property": "spin–orbit splittings at the band edges", "method": {"name": "r²SCAN with spin–orbit coupling", "program": "dft", "known_error": "In our tests on 11 semiconductors with no atom heavier than tellurium, r²SCAN's split-off energies were typically 5% under the measured ones (in Carrier and Wei, arXiv:cond-mat/0403409), while its gaps are usually too narrow, and its spin splittings have had only one test against measurement (Sakano et al., arXiv:1205.3005)."}, "notes": ["The bands, and so the gap, were made self-consistent with spin–orbit coupling, with no atom moved.", "The crystal has an inversion, which with time reversal keeps every level twofold, so no band's spins are split.", "Coordinates of k are in the reciprocal axes of the conventional cell.", "The remaining notes are on the crystal's structure and ground state.", "The gap in r²SCAN+rVV10 is typically 20 to 30% too narrow, by our tests."], "structure": {"cell": {"a": 6.912, "b": 7.27, "c": 8.476, "alpha": 85.14, "beta": 65.83, "gamma": 66.13}, "sites": [["Cs", "2i", 0.0999, 0.084, 0.1763], ["Tl", "2i", 0.2891, 0.3114, 0.6167], ["Si", "2i", 0.4352, 0.452, 0.1836], ["S", "2i", 0.2585, 0.5097, 0.0097], ["S", "2i", 0.2501, 0.6654, 0.3992], ["S", "2i", 0.4724, 0.8449, 0.7498]], "relaxed_in": "r²SCAN+rVV10", "starting_structure": "a calculated one from the Open Quantum Materials Database"}, "values": {"r²SCAN_gap_without_the_coupling_eV": 2.86, "r²SCAN_gap_with_the_coupling_eV": 2.79, "valence_top_at": "zone-boundary point k = (0.5, 0.5, 0)", "conduction_bottom_at": "near k = (0.02, 0.02, 0.35)", "valence_spin_splitting_meV": 0, "valence_spin_splitting_coefficient_α_eV_Å": 0, "conduction_spin_splitting_meV": 0, "conduction_spin_splitting_coefficient_α_eV_Å": 0}, "ground_state": {"method": "r²SCAN+rVV10", "program": "dft", "energy_above_hull_meV_per_atom": 0, "magnetic_order": "none"}, "notes_on_the_results": {"notes": ["Without the coupling, neither edge is a threefold level that lies clear of the other bands, so no split-off energy is given."]}, "run_times": {"this_property": ["r²SCAN single point (12 atoms, 36 k-points): 15 s on 4 vCPUs (Intel Xeon).", "r²SCAN single point (12 atoms, 120 k-points): 12 s on 16 vCPUs (AMD EPYC).", "r²SCAN single point with band energies, 2 runs (12 atoms, 36 k-points): 11 s (bands at 46 k-points) and 12 s (bands at 125 k-points) on 16 vCPUs (Intel Xeon).", "r²SCAN+SOC single point with band energies (12 atoms, 36 k-points, with a search for the band edges over many further k-points): 17 s on 16 vCPUs (Intel Xeon).", "Together these used 15 vCPU-minutes."]}}